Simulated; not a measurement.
{"material": "YAs on AlGaSb₂(001)", "family": "semiconductors under one contact", "design": {"semiconductor": "AlGaSb2", "face": "(001)", "contact": "YAs"}, "name": "YAs on AlGaSb₂(001)", "semiconductor": "AlGaSb2", "semiconductor_face": "(001)", "contact": "YAs", "contact_structure": "rock salt", "contact_space_group": "Fm-3m", "spin": "none, so any magnetic order is left out", "terminating_element": null, "segregated_element": null, "method": "Periodic cells of alternating semiconductor and contact, each with two interfaces and its own orientation of the contact, which takes the strain. The learned potential PET-MAD chose each cell's endings and arrangement. Our DFT code then relaxed all but the semiconductor's middle in r²SCAN (PAW, 480 eV). A barrier joins r²SCAN's Fermi level to the bulk's HSE06 band edges through the electrostatic potential in that middle, with spin–orbit coupling in the valence edge. It and the interface energy are means of the cell's two interfaces. The interface energy is against the bulk semiconductor and the strained contact, whose strain energy is the learned potential's, at the chemical potentials given, which are in the middle of any range that is left free, and against the pure element for any added atoms. That with no reservoir has each cell at the potentials that favour it least, of those that the two crystals allow with the difference between the two mixed elements held as given. A relaxation has settled once its forces are under 0.12 eV/Å and the next step promises under 0.03 eV, or once they are under 0.35 eV/Å and two steps have gained under 0.03 eV.", "check_against_measurements": {"summary": "The calculated electron barriers were compared with 84 published values, for cleanly laid metals and a few silicides on 16 semiconductors, and their difference between two semiconductors under one contact was 0.42 eV off (root mean square), or 0.38 eV without two partly finished cases. Diamond, SiC, GaN and ZnO were then set aside, as their barriers had been 0.6 to 1.2 eV off in separate checks of changing the contact, and on the other eleven it was 0.30 eV off, against 0.58 eV for predicting none, with barriers that were 0.16 eV too low on average, and nearly 0.4 eV on ZnS, ZnTe and CdTe. The difference between two contacts on one III–V crystal was worse than predicting none, and so was that between two nitrides or other such compounds on Si or Ge. On Ge, counting a later comparison, six of the seven contacts that were calculated under 0.35 eV measure 0.49 to 0.60. The ordered alloys, InAs, GaSb, AlSb, AlP, BP, BAs, BeTe, CdSe, the polar faces of CdS, compound contacts on any of these but Si and Ge, hole barriers, interface energies and the effect of changing the face are unchecked.", "properties": {"electron barrier": {"bar": "missed, with an error in a change of 0.42 eV, against a bar of 0.40 and 1.50 for predicting no change, once two partly finished cases are counted", "least_change_taken_as_resolved": "0.45 eV"}}, "failed": {"a barrier's change between two contacts on one III–V crystal": "an error in a change of 0.22 eV, against a bar of 0.40 and 0.17 for predicting no change", "a barrier's change between two nitrides or other such compounds on Si or Ge": "an error in a change of 0.36 eV, against a bar of 0.40 and 0.26 for predicting no change"}}, "notes": ["arsenic's chemical potential is against its layers as r²SCAN relaxed them, which lie much further apart than in grey arsenic", "every interface is clean and at 0 K; the search lets the outer 3 to 4 Å of each crystal mix, which for a reactive metal can take up most or all of the contact, as that may be only 11 Å thick", "the search is short and can miss the lowest arrangement, and the barriers have no image lowering or band bending", "the k-mesh is shifted to leave out the zone's centre, so states at a band's very edge aren't sampled; a negative barrier means that the Fermi level lies in the band, and its size is rough", "VASP supplied the band edges' small steps from the k-mesh to the true extrema, and the spin–orbit shift", "the two mixed elements' chemical potentials differ as the energies of formation of AlSb and GaSb do, or as nearly as the contact allows", "AlGaSb₂ is an ordered crystal, which stands for the alloy with equal parts", "a parent compound's calculated gap is 0.2 to 0.4 eV too narrow, so this crystal's is probably narrower than the real alloy's"], "caution": "Some of these results are doubtful; see the notes after them.", "electron_barrier_eV": 0.3, "hole_barrier_eV": 0.54, "hse06_band_gap_eV": 0.85, "interface_energy_J_per_m2": 0.58, "interface_energy_with_no_reservoir_J_per_m2": 1.96, "values_are": "means over the cells", "cells_without_a_result": 0, "barrier_standard_error_eV": 0.23, "barrier_standard_error_is": "from the difference between a cell's two interfaces", "chemical_potentials_against_the_elements_eV": {"Al": -0.3, "Ga": -0.23, "Sb": -0.23, "Y": -1.83, "As": -1.83}, "cells": [{"contact_face": "(100)", "contact_strains_percent": [5.8, 5.8], "area_angstrom2": 38.0, "formula": "Al8As8Ga8Sb18Y12", "electron_barrier_eV": 0.32, "hole_barrier_eV": 0.53, "interface_energy_J_per_m2": 0.41, "rough_electron_barriers_at_the_semiconductors_upper_and_lower_faces_from_the_field_in_its_middle_eV": [0.19, 0.45], "k_mesh": [4, 4, 1], "largest_force_eV_per_angstrom": 0.099, "relaxation_settled": true, "thickest_mixed_layer_angstrom": 2.6, "contact_atoms": 20, "contact_atoms_over_3.6_angstrom_from_the_semiconductors": 12, "structure_from_the_learned_potential": {"lattice_angstrom": [[4.358, 4.358, 0.0], [-4.358, 4.358, 0.0], [0.004, 2.133, 40.717]], "species": ["As", "As", "Y", "Y", "Y", "Y", "Sb", "Sb", "Al", "Al", "Y", "Sb", "Sb", "Ga", "Ga", "Sb", "Sb", "Al", "Al", "Sb", "Sb", "Ga", "Ga", "Sb", "Sb", "Al", "Al", "Sb", "Sb", "Ga", "Ga", "Sb", "Sb", "Al", "Al", "Sb", "Sb", "Ga", "Ga", "Sb", "Sb", "Y", "As", "As", "Y", "Y", "Y", "Y", "As", "As", "Y", "Y", "As", "As"], "cartesian_positions_angstrom": [[2.183, 2.192, -16.603], [-2.175, 2.228, -16.597], [0.025, 4.388, -16.567], [-0.011, 0.031, -16.57], [2.186, 2.205, -13.815], [-2.174, 2.209, -13.802], [4.328, 4.387, -13.253], [0.036, 4.386, -13.252], [-2.176, 5.65, -10.839], [-2.176, 3.057, -10.8], [2.176, 4.356, -10.708], [0.008, 2.18, -9.285], [-0.006, 6.54, -9.286], [0.023, 0.004, -7.688], [-0.023, 4.363, -7.692], [2.179, 4.358, -6.152], [-2.179, 4.358, -6.152], [2.179, 2.179, -4.608], [2.179, 6.537, -4.608], [0.0, 6.537, -3.064], [0.0, 2.179, -3.064], [0.0, 0.0, -1.532], [0.0, 4.358, -1.532], [2.179, 4.358, 0.0], [-2.179, 4.358, 0.0], [2.179, 2.179, 1.544], [2.179, 6.537, 1.544], [0.0, 6.537, 3.088], [0.0, 2.179, 3.088], [0.0, 0.0, 4.62], [0.0, 4.358, 4.62], [2.179, 4.358, 6.152], [-2.179, 4.358, 6.152], [2.254, 2.179, 7.689], [2.092, 6.537, 7.687], [-0.008, 2.173, 9.08], [-0.005, 6.532, 9.35], [-0.007, 0.22, 10.792], [-0.007, 4.124, 10.793], [-2.188, 4.36, 12.378], [2.172, 4.348, 12.38], [-0.004, 6.53, 12.742], [0.002, 6.53, 15.55], [0.0, 2.173, 15.562], [-2.169, 4.344, 15.564], [2.18, 4.348, 15.564], [0.006, 2.167, 18.39], [0.008, 6.526, 18.416], [-2.176, 4.35, 18.419], [2.183, 4.347, 18.418], [-2.169, 4.348, 21.255], [2.19, 4.34, 21.252], [0.001, 2.168, 21.316], [0.012, 6.525, 21.309]]}, "structure_relaxed_in_r2scan": {"lattice_angstrom": [[4.358, 4.358, 0.0], [-4.358, 4.358, 0.0], [0.005, 2.14, 40.703]], "species": ["As", "As", "Y", "Y", "Y", "Y", "Sb", "Sb", "Al", "Al", "Y", "Sb", "Sb", "Ga", "Ga", "Sb", "Sb", "Al", "Al", "Sb", "Sb", "Ga", "Ga", "Sb", "Sb", "Al", "Al", "Sb", "Sb", "Ga", "Ga", "Sb", "Sb", "Al", "Al", "Sb", "Sb", "Ga", "Ga", "Sb", "Sb", "Y", "As", "As", "Y", "Y", "Y", "Y", "As", "As", "Y", "Y", "As", "As"], "cartesian_positions_angstrom": [[2.182, 2.19, -16.582], [-2.176, 2.218, -16.581], [0.006, 4.383, -16.552], [-0.001, 0.026, -16.565], [2.182, 2.175, -13.758], [-2.176, 2.216, -13.755], [4.308, 4.374, -13.374], [0.056, 4.374, -13.368], [-2.178, 5.668, -10.794], [-2.178, 3.058, -10.789], [2.186, 4.365, -10.768], [0.002, 2.182, -9.277], [0.002, 6.54, -9.277], [0.011, 0.003, -7.678], [-0.011, 4.361, -7.679], [2.179, 4.358, -6.152], [-2.179, 4.358, -6.152], [2.179, 2.179, -4.608], [2.179, 6.537, -4.608], [0.0, 6.537, -3.064], [0.0, 2.179, -3.064], [0.0, 0.0, -1.532], [0.0, 4.358, -1.532], [2.179, 4.358, 0.0], [-2.179, 4.358, 0.0], [2.179, 2.179, 1.544], [2.179, 6.537, 1.544], [0.0, 6.537, 3.088], [0.0, 2.179, 3.088], [0.0, 0.0, 4.62], [0.0, 4.358, 4.62], [2.179, 4.358, 6.152], [-2.179, 4.358, 6.152], [2.257, 2.18, 7.69], [2.096, 6.536, 7.691], [-0.002, 2.175, 9.076], [-0.003, 6.534, 9.364], [-0.002, 0.238, 10.801], [-0.001, 4.111, 10.802], [-2.18, 4.348, 12.388], [2.178, 4.359, 12.389], [-0.006, 6.532, 12.695], [0.002, 6.528, 15.527], [0.002, 2.17, 15.487], [-2.179, 4.35, 15.566], [2.181, 4.351, 15.565], [0.006, 2.169, 18.368], [0.003, 6.527, 18.415], [-2.174, 4.349, 18.404], [2.184, 4.347, 18.403], [-2.173, 4.341, 21.265], [2.185, 4.351, 21.264], [0.003, 2.166, 21.265], [0.011, 6.525, 21.281]]}}, {"contact_face": "(110)", "contact_strains_percent": [5.8, -0.2], "area_angstrom2": 76.0, "formula": "Al15As15Ga16Sb37Y20", "electron_barrier_eV": 0.29, "hole_barrier_eV": 0.56, "interface_energy_J_per_m2": 0.76, "rough_electron_barriers_at_the_semiconductors_upper_and_lower_faces_from_the_field_in_its_middle_eV": [0.73, -0.16], "k_mesh": [4, 2, 1], "largest_force_eV_per_angstrom": 0.094, "relaxation_settled": true, "thickest_mixed_layer_angstrom": 0.0, "contact_atoms": 35, "contact_atoms_over_3.6_angstrom_from_the_semiconductors": 23, "structure_from_the_learned_potential": {"lattice_angstrom": [[4.358, 4.358, 0.0], [-8.716, 8.716, 0.0], [1.35, 3.106, 39.101]], "species": ["As", "Y", "Y", "As", "Y", "As", "Y", "Y", "Sb", "Sb", "Sb", "Al", "Sb", "Al", "Al", "Sb", "Sb", "Sb", "Sb", "Ga", "Ga", "Ga", "Ga", "Sb", "Sb", "Sb", "Sb", "Al", "Al", "Al", "Al", "Sb", "Sb", "Sb", "Sb", "Ga", "Ga", "Ga", "Ga", "Sb", "Sb", "Sb", "Sb", "Al", "Al", "Al", "Al", "Sb", "Sb", "Sb", "Sb", "Ga", "Ga", "Ga", "Ga", "Sb", "Sb", "Sb", "Sb", "Al", "Al", "Al", "Al", "Sb", "Sb", "Sb", "Sb", "Ga", "Ga", "Ga", "Ga", "Sb", "Sb", "Sb", "Sb", "Sb", "Y", "Y", "Y", "As", "Y", "Y", "As", "Y", "As", "Y", "As", "Y", "As", "Y", "As", "Y", "As", "Y", "As", "Y", "As", "Y", "As", "Y", "As", "Y", "As"], "cartesian_positions_angstrom": [[0.147, 4.197, -15.478], [-7.76, 7.864, -15.374], [-1.952, 2.103, -15.338], [-5.539, 10.047, -15.311], [-4.761, 4.997, -15.241], [-2.558, 7.184, -15.206], [-4.034, 8.756, -13.417], [-0.902, 5.583, -13.337], [-6.313, 6.699, -13.014], [-3.257, 3.662, -12.904], [2.16, 4.295, -12.633], [2.124, 6.36, -11.012], [-2.162, 7.273, -10.84], [-2.091, 10.05, -10.607], [2.205, 2.709, -10.622], [-0.07, 2.214, -9.347], [-4.305, 10.829, -9.28], [0.112, 6.556, -9.18], [-4.37, 6.528, -9.154], [0.047, 8.707, -7.637], [-4.401, 8.738, -7.654], [0.02, 0.023, -7.743], [-0.033, 4.323, -7.694], [-2.179, 8.716, -6.152], [-6.537, 8.716, -6.152], [2.179, 4.358, -6.152], [-2.179, 4.358, -6.152], [-2.179, 6.537, -4.608], [-2.179, 10.896, -4.608], [2.179, 2.179, -4.608], [2.179, 6.537, -4.608], [0.0, 6.537, -3.064], [-4.358, 6.537, -3.064], [-4.358, 10.896, -3.064], [0.0, 2.179, -3.064], [0.0, 8.716, -1.532], [-4.358, 8.716, -1.532], [0.0, 0.0, -1.532], [0.0, 4.358, -1.532], [-2.179, 8.716, 0.0], [-6.537, 8.716, 0.0], [2.179, 4.358, 0.0], [-2.179, 4.358, 0.0], [-2.179, 6.537, 1.544], [-2.179, 10.896, 1.544], [2.179, 2.179, 1.544], [2.179, 6.537, 1.544], [0.0, 6.537, 3.088], [-4.358, 6.537, 3.088], [-4.358, 10.896, 3.088], [0.0, 2.179, 3.088], [0.0, 8.716, 4.62], [-4.358, 8.716, 4.62], [0.0, 0.0, 4.62], [0.0, 4.358, 4.62], [-2.179, 8.716, 6.152], [-6.537, 8.716, 6.152], [2.179, 4.358, 6.152], [-2.179, 4.358, 6.152], [-2.216, 6.543, 7.704], [-2.286, 10.878, 7.716], [2.251, 2.199, 7.686], [2.298, 6.525, 7.674], [0.087, 6.453, 9.13], [-4.449, 6.74, 9.202], [0.112, 2.035, 9.279], [-4.423, 10.98, 9.386], [-4.429, 4.409, 10.378], [-5.578, 8.843, 10.711], [0.237, 4.271, 10.685], [-8.258, 8.73, 11.103], [-2.183, 4.122, 11.708], [-2.305, 8.972, 11.718], [1.06, 3.826, 13.243], [-2.088, 6.574, 13.31], [-5.024, 9.48, 13.407], [-7.147, 7.301, 13.569], [-1.179, 1.631, 13.57], [-4.308, 4.426, 13.801], [-8.556, 8.831, 15.595], [-6.382, 11.014, 15.628], [-0.49, 5.21, 15.676], [-2.698, 2.993, 15.645], [-3.57, 8.043, 15.717], [-5.726, 5.911, 15.699], [-4.197, 4.443, 17.696], [0.896, 3.735, 17.686], [-7.15, 7.38, 17.68], [-2.021, 6.626, 17.684], [-1.274, 1.55, 17.686], [-4.962, 9.554, 17.69], [-3.483, 8.096, 19.735], [-2.742, 2.998, 19.705], [-6.381, 10.994, 19.734], [-5.678, 5.919, 19.698], [-0.58, 5.187, 19.725], [-8.561, 8.81, 19.728], [-7.083, 7.356, 21.765], [-2.047, 6.647, 21.772], [-1.306, 1.525, 21.795], [-4.91, 9.541, 21.799], [-4.224, 4.485, 21.722], [0.855, 3.722, 21.799]]}, "structure_relaxed_in_r2scan": {"lattice_angstrom": [[4.358, 4.358, 0.0], [-8.716, 8.716, 0.0], [1.342, 3.114, 39.093]], "species": ["As", "Y", "Y", "As", "Y", "As", "Y", "Y", "Sb", "Sb", "Sb", "Al", "Sb", "Al", "Al", "Sb", "Sb", "Sb", "Sb", "Ga", "Ga", "Ga", "Ga", "Sb", "Sb", "Sb", "Sb", "Al", "Al", "Al", "Al", "Sb", "Sb", "Sb", "Sb", "Ga", "Ga", "Ga", "Ga", "Sb", "Sb", "Sb", "Sb", "Al", "Al", "Al", "Al", "Sb", "Sb", "Sb", "Sb", "Ga", "Ga", "Ga", "Ga", "Sb", "Sb", "Sb", "Sb", "Al", "Al", "Al", "Al", "Sb", "Sb", "Sb", "Sb", "Ga", "Ga", "Ga", "Ga", "Sb", "Sb", "Sb", "Sb", "Sb", "Y", "Y", "Y", "As", "Y", "Y", "As", "Y", "As", "Y", "As", "Y", "As", "Y", "As", "Y", "As", "Y", "As", "Y", "As", "Y", "As", "Y", "As", "Y", "As"], "cartesian_positions_angstrom": [[0.164, 4.173, -15.413], [-7.747, 7.861, -15.382], [-1.939, 2.1, -15.365], [-5.553, 10.048, -15.28], [-4.761, 4.991, -15.271], [-2.548, 7.178, -15.207], [-4.042, 8.725, -13.41], [-0.907, 5.621, -13.318], [-6.295, 6.648, -13.048], [-3.212, 3.652, -12.909], [2.152, 4.308, -12.644], [2.102, 6.362, -11.0], [-2.201, 7.336, -10.828], [-2.127, 10.092, -10.608], [2.194, 2.726, -10.635], [-0.079, 2.218, -9.34], [-4.327, 10.839, -9.259], [0.096, 6.536, -9.179], [-4.374, 6.534, -9.158], [0.05, 8.698, -7.647], [-4.398, 8.734, -7.648], [0.015, 0.029, -7.736], [-0.025, 4.318, -7.686], [-2.179, 8.716, -6.152], [-6.537, 8.716, -6.152], [2.179, 4.358, -6.152], [-2.179, 4.358, -6.152], [-2.179, 6.537, -4.608], [-2.179, 10.896, -4.608], [2.179, 2.179, -4.608], [2.179, 6.537, -4.608], [0.0, 6.537, -3.064], [-4.358, 6.537, -3.064], [-4.358, 10.896, -3.064], [0.0, 2.179, -3.064], [0.0, 8.716, -1.532], [-4.358, 8.716, -1.532], [0.0, 0.0, -1.532], [0.0, 4.358, -1.532], [-2.179, 8.716, 0.0], [-6.537, 8.716, 0.0], [2.179, 4.358, 0.0], [-2.179, 4.358, 0.0], [-2.179, 6.537, 1.544], [-2.179, 10.896, 1.544], [2.179, 2.179, 1.544], [2.179, 6.537, 1.544], [0.0, 6.537, 3.088], [-4.358, 6.537, 3.088], [-4.358, 10.896, 3.088], [0.0, 2.179, 3.088], [0.0, 8.716, 4.62], [-4.358, 8.716, 4.62], [0.0, 0.0, 4.62], [0.0, 4.358, 4.62], [-2.179, 8.716, 6.152], [-6.537, 8.716, 6.152], [2.179, 4.358, 6.152], [-2.179, 4.358, 6.152], [-2.23, 6.543, 7.717], [-2.279, 10.87, 7.734], [2.249, 2.197, 7.689], [2.285, 6.535, 7.677], [0.088, 6.478, 9.14], [-4.45, 6.764, 9.222], [0.101, 2.057, 9.258], [-4.436, 10.958, 9.395], [-4.377, 4.431, 10.415], [-5.7, 8.862, 10.717], [0.3, 4.291, 10.685], [-8.313, 8.757, 11.072], [-2.119, 4.177, 11.703], [-2.266, 8.907, 11.721], [1.059, 3.872, 13.276], [-2.083, 6.571, 13.313], [-5.057, 9.444, 13.416], [-7.181, 7.282, 13.559], [-1.158, 1.624, 13.535], [-4.282, 4.42, 13.78], [-8.563, 8.823, 15.585], [-6.378, 11.003, 15.62], [-0.496, 5.205, 15.683], [-2.696, 2.999, 15.639], [-3.583, 8.058, 15.699], [-5.731, 5.882, 15.674], [-4.208, 4.442, 17.692], [0.897, 3.727, 17.672], [-7.149, 7.366, 17.675], [-2.03, 6.629, 17.665], [-1.272, 1.547, 17.676], [-4.965, 9.541, 17.689], [-3.481, 8.094, 19.717], [-2.745, 2.997, 19.701], [-6.384, 10.988, 19.719], [-5.675, 5.914, 19.72], [-0.585, 5.183, 19.703], [-8.562, 8.807, 19.729], [-7.102, 7.364, 21.759], [-2.045, 6.638, 21.769], [-1.32, 1.53, 21.778], [-4.912, 9.54, 21.798], [-4.205, 4.466, 21.726], [0.851, 3.721, 21.783]]}}], "notes_on_the_results": {"notes": ["in cells 1 and 2 the two interfaces together are rich in the semiconductor's anions, as the search could choose among a face's endings and add atoms; a real contact with fewer to draw on could have another barrier", "at electron barriers under 0.15 eV the Fermi level is inside r²SCAN's own conduction band, whose electrons may hold the barrier up", "in 1 of its 2 cells the two crystals have mixed, so the interface isn't abrupt: the barrier there is that of the mixed layer found, and not of the contact's own crystal and face, and the interface energy includes the heat of that reaction, as far as this thin cell and short search let it go", "the search could add or remove atoms at the chemical potentials given, as if from a reservoir, and the interface energy includes what that gained; had the two crystals been their only source, with pure elements left over or the alloy's proportions shifted, the same cells would give 1.96 J/m², or less if those elements reacted in turn", "along (001) this ordered alloy is a stack of pure planes, and the search tried only three of each face's four endings, so which parent compound's layer meets the contact, and a surplus of up to a plane, may come from that limit or from only a slight preference"]}, "run_times": ["structure search with the learned potential PET-MAD, 3 runs (54 to 117 atoms): 293 to 659 s each on 16 vCPUs (AMD EPYC).", "r²SCAN relaxation in our DFT code, 2 runs (54 to 103 atoms): 29 to 82 s each on 16 vCPUs (AMD EPYC).", "r²SCAN single point in our DFT code (54 atoms): 76 s on 16 vCPUs (AMD EPYC).", "r²SCAN single point in our DFT code (103 atoms): 127 s on 16 vCPUs (AMD EPYC)."]}